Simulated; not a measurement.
{"formula": "Mn7SiO12", "space_group": "I4_1/acd", "property": "relaxed structure and ground state", "method": {"name": "r²SCANh", "program": "dft", "in_general": "The crystal is relaxed with density functional theory in a plane-wave PAW code, using r²SCANh, a hybrid of r²SCAN with a tenth of exact exchange, with spin. DFT starts from a learned potential's guess (PET-MAD or PET-OMat) where that lies near the starting structure, and from the starting structure too where the guess goes far. A few collinear magnetic orders are tried wherever a moment survives, and the relaxation keeps the starting symmetry unless such an order lowers it. All this is at 0 K, for perfectly ordered crystals, without zero-point energy, spin–orbit coupling, a Hubbard U or long-range dispersion forces. Here r²SCAN relaxes each crystal first and searches its magnetic orders. r²SCANh then relaxes it again on a coarser k-mesh, and its energy is corrected to the usual mesh by the change that r²SCAN shows between the two. That leaves an error of about 2 meV per atom in an insulator, and up to 20 in a metal. Where both functionals give a crystal no moments and a gap of over 0.15 eV, and r²SCAN shows that the coarser mesh displaces its structure, that is corrected in the same way."}, "values": {"volume_Å3_per_atom": 10.35, "density_g_per_cm3": 4.85, "formation_energy_eV_per_atom": -2.265, "band_gap_eV": 1.27, "least_direct_gap_eV": 1.27, "magnetic_order": "ferromagnetic", "net_spin_moment_μB_per_formula_unit": 29.0, "largest_atomic_spin_moment_μB": 4.22}, "structure": {"origin_choice": 2, "cell": {"a": 9.422, "c": 18.643}, "sites": [["Mn", "8b", 0, 0.25, 0.125], ["Mn", "16c", 0, 0, 0], ["Mn", "16e", 0.035, 0, 0.25], ["Mn", "16f", 0.2322, 0.4822, 0.125], ["Si", "8a", 0, 0.25, 0.375], ["O", "32g", 0.0773, 0.1338, 0.9252], ["O", "32g", 0.1037, 0.1002, 0.695], ["O", "32g", 0.145, 0.0724, 0.0567]], "relaxed_in": "r²SCANh", "starting_structure": "a measured one from the Crystallography Open Database", "before_relaxation": {"space_group": "I4_1/acd", "origin_choice": 2, "cell": {"a": 9.427, "c": 18.695}, "sites": [["Mn", "8b", 0, 0.25, 0.125], ["Mn", "16c", 0, 0, 0], ["Mn", "16e", 0.0337, 0, 0.25], ["Mn", "16f", 0.2326, 0.4826, 0.125], ["Si", "8a", 0, 0.25, 0.375], ["O", "32g", 0.078, 0.134, 0.9254], ["O", "32g", 0.105, 0.1003, 0.6961], ["O", "32g", 0.1452, 0.0734, 0.0568]]}}, "measured": ["Measured at an unlisted temperature: a = 9.427 Å and c = 18.695 Å (Miletich et al., Physics and Chemistry of Minerals, 1998; COD 9006542). The relaxed volume is 0.4% smaller. In the measured cell, the relaxed fractional coordinates put every atom within 0.03 Å of its measured place."], "notes_on_the_results": {"notes": ["Relaxed Mn₇SiO₁₂: space group I4_1/acd, 80 atoms in the primitive cell, 10.35 Å³ per atom, 4.85 g/cm³", "Neighbours: Mn1 has 8 O (4 at 2.16 and 4 at 2.51 Å). Mn2 has 6 O (2 at 1.86, 2 at 2.02 and 2 at 2.22 Å) [MnO₆ octahedron, uneven bonds, angles 81 to 99°]. Mn3 and Mn4 have 6 O (4 at 1.91 to 1.97 and 2 at 2.25 to 2.28 Å). Si has 4 O at 1.61 Å [SiO₄ tetrahedron]. O1 has 1 Si at 1.61 Å and 3 Mn (1 at 2.02, 1 at 2.25 and 1 at 2.28 Å). O2 has 4 Mn at 1.91 to 2.22 Å. O3 has 4 Mn (3 at 1.86 to 1.97 and 1 at 2.51 Å). The shortest Mn–Mn distance is 3.09 Å and Mn–Si 3.31 Å.", "Formation energy: −2.265 eV per atom, from antiferromagnetic δ-Mn (space group Im-3m, not its usual form), Si (space group Fd-3m) and O₂ molecules.", "Magnetism: undecided, since a doubled cell would be over our limit of 80 atoms, and so no order that alternates from cell to cell was tried. The results here are for the lowest order that was found without doubling the cell, which is ferromagnetic, with a net moment of 29.00 μB per formula unit (μ₀M = 1.633 T). That doubt is from r²SCAN's search. The moments within atomic spheres, whose radii are about 0.4 of each atom's shortest bond and so grow with it, are Mn1 4.22, Mn2 3.30, Mn3 3.40, Mn4 3.39, O1 0.10, O2 0.05 μB. r²SCAN searched the magnetic orders from 15 collinear starts, and its best with opposed spins was then relaxed in r²SCANh too. In r²SCANh that lies 14.7 meV per Mn above parallel spins.", "r²SCAN had relaxed the crystal to 10.42 Å³ per atom.", "Band gap (r²SCANh): 1.27 eV, direct, at a point near k = (0.45, 0.45, 0). Both edges belong to the majority spin. On this structure r²SCAN's gap is 0.47 eV, and direct. Here k is in the reciprocal axes of the conventional cell."]}, "run_times": {"this_calculation": ["The learned potential PET-OMat, first guess at the structure, which DFT may not use (80 atoms): 14 s on 4 vCPUs (AMD EPYC).", "r²SCAN single point, 24 runs (80 atoms, spin-polarised): from 17 s (16 k-points, light settings) to 2.5 min (75 k-points) on 16 vCPUs, summing to 18 min.", "r²SCAN relaxation, 4 runs (80 atoms, spin-polarised): from 41 s (3×3×3 k-mesh, 5 steps) to 3.6 min (75 k-points, 9 steps) on 16 vCPUs, summing to 7.8 min.", "r²SCANh single point, 3 runs (80 atoms, 9 k-points, spin-polarised): 2.4 to 4.9 min each on 32 vCPUs (Intel Xeon), summing to 12 min.", "PBEsol+U single point, 4 runs (80 atoms, 9 k-points, spin-polarised): 69 to 70 s each on 4 vCPUs (Intel Xeon), summing to 4.7 min.", "PBEsol+U search for the lowest filling of the orbitals, 2 runs (80 atoms, 9 k-points, spin-polarised, light settings): 2.2 to 3.4 min each on 4 vCPUs (Intel Xeon).", "r²SCANh single point, 2 runs (80 atoms, 9 k-points, spin-polarised): 11 to 13 min each on 32 vCPUs (Intel Xeon).", "r²SCANh relaxation, 2 runs (80 atoms, 9 k-points, spin-polarised, 5 steps): 4.7 to 7.4 min each on 32 vCPUs (Intel Xeon).", "r²SCAN single point with band energies, 3 runs (80 atoms, 75 k-points, spin-polarised): from 2.4 min (bands at 17 k-points) to 2.6 min (bands at 41 k-points) on 16 vCPUs (Intel Xeon), summing to 7.6 min.", "r²SCANh single point with band energies (80 atoms, 9 k-points, bands at 3 k-points, spin-polarised): 6.3 min on 32 vCPUs (Intel Xeon).", "Together these used 38 vCPU-hours."]}}